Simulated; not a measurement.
{"formula": "BiNpO4(OH)2", "space_group": "P-1", "property": "refractive index and optical absorption", "method": {"name": "r²SCAN by independent particles, moved to HSE06's gap, without excitons, local fields, phonons or spin–orbit coupling", "program": "dft", "known_error": "In our tests on 54 crystals with direct gaps over 1.2 eV, it missed the refractive index measured below the gap by 3% on average, while Abbe numbers were about a quarter too high, and absorption near the edge was often only half the measured."}, "notes": ["The onsets share the error of HSE06's gap. In our three tests on gaps that end in an empty f level, HSE06 without spin–orbit coupling lay 0 to 1.1 eV above the measured optical gap.", "Coordinates of k are in the reciprocal axes of the conventional cell.", "The remaining notes are on the crystal's structure and ground state.", "Where empty 5f levels set the gap, that in r²SCAN can be far narrower than a hybrid functional's, and we haven't tested it against measurement.", "With spin–orbit coupling a gap in r²SCAN is usually too narrow, so it needn't be nearer the real one than the gap without."], "caution": "Some of these results are doubtful; see the notes after them.", "structure": {"cell": {"a": 5.141, "b": 5.314, "c": 5.985, "alpha": 63.56, "beta": 68.2, "gamma": 64.37}, "sites": [["Bi", "1a", 0, 0, 0], ["Np", "1h", 0.5, 0.5, 0.5], ["O", "2i", 0.0842, 0.7395, 0.7409], ["O", "2i", 0.2735, 0.5634, 0.2781], ["O", "2i", 0.4172, 0.1382, 0.7213], ["H", "2i", 0.0988, 0.2624, 0.2697]], "relaxed_in": "r²SCAN", "starting_structure": "a calculated one from the Alexandria database"}, "values": {"refractive_index_at_long_wavelengths": 2.22, "electronic_permittivity": 4.92, "refractive_index_at_589_nm": 2.35, "refractive_index_at_589_nm_by_polarisation": {"at 54° from b": 2.08, "at 29° from a": 2.41, "at 40° from c": 2.54}, "birefringence_at_long_wavelengths": 0.375, "birefringence_at_589_nm": 0.46, "abbe_number": null, "onset_of_direct_absorption_at_1_per_μm_eV": 3.02, "onset_above_band_gap_eV": 0.58, "onset_of_direct_absorption_at_10_per_μm_eV": 3.13, "direct_absorption_at_589_nm_per_μm": 0, "efficiency_of_an_ideal_solar_cell_0.5_μm_thick_by_direct_absorption_percent": 4.8}, "ground_state": {"method": "r²SCAN", "program": "dft", "energy_above_hull_meV_per_atom": 75, "magnetic_order": "none"}, "notes_on_the_results": {"notes": ["Every transition is moved up by 1.55 eV, which makes the least direct gap 2.45 eV, as in HSE06. That is also its band gap.", "The transition across r²SCAN's least direct gap, at the zone-boundary point k = (0.5, 0.5, 0.5), is forbidden or nearly so: its Kane energy 2|p|²/m is under 0.01 eV. No transition at that point up to 3.0 eV higher has a mean Kane energy of 1 eV.", "Direct absorption that is under 1 per μm, but can still matter in a thick piece, begins at the least direct gap of 2.45 eV.", "Some polarisation reaches 1 per μm at 3.01 eV, and at 3.26 eV all of them do, a spread of 0.25 eV. The first polarisation lies at 30° from c and the last at 35° from a, 89° apart.", "Up to 9 eV, the mean ε₂, smoothed by 0.1 eV, has 5 peaks, of which the lowest in energy and the most prominent are 3.5 at 3.5 eV, 5.2 at 4.5 eV, 3.6 at 5.5 eV and 5.6 at 8.3 eV.", "The mean index rises by 0.1381 from 656 to 486 nm, for an Abbe number of 9.8, which doesn't count, since the crystal absorbs at or near those wavelengths.", "Sunlight (AM1.5G) offers 6.9 mA/cm² above the band gap of 2.45 eV, of which a film 500 nm thick on a mirror, with no reflection at its front, absorbs 2.4. With only the radiative loss of a perfect absorber with that gap, a film's efficiency would be 4.8%. That is as uncertain as the absorption near the edge.", "The shift exceeds the gap that it corrects, so the strength of the absorption near the edge is uncertain. With an empty 5f shell, the real absorption can begin far under HSE06's gap. UO₃'s begins about 1 eV under it (Wei et al., Chem. Sci. 16, 6744, 2025), and uranyl salts absorb from 2.5 eV (Skrodzki et al., Sci. Rep. 8, 11629, 2018), though our HSE06 gives UO₂F₂ a gap of 5.0 eV. If p, d or f levels of Bi and Np form a band edge, spin–orbit coupling mixes them, which can brighten a weak or forbidden transition, though not one that parity forbids, and can shrink the spread between polarisations. r²SCAN misplaces the f levels of Np, so the transitions from or to them are unreliable.", "Spin–orbit coupling, which is left out, narrows the least direct gap by 0.37 eV, and may move the onsets by as much. The absorption at 589 nm could then be much stronger. A solar cell's efficiency could be far from this one."]}, "run_times": {"this_property": ["HSE06 single point with band energies (10 atoms, 150 k-points, bands at 9 k-points): 80 s on 16 vCPUs (AMD EPYC).", "r²SCAN single point with independent-particle optics, 2 runs (10 atoms, 294 k-points): 13 s (1 k-point for the optics, 26 empty bands) and 62 s (41 empty bands, k·p interpolation between the k-points) on 16 vCPUs.", "Together these used 41 vCPU-minutes."]}}